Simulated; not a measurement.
{"series": "Ni on C's site in different crystals, at a charge of 0, as a scatterer of heat", "what_changes": "the host, in order of its own conductivity", "about": "These values are gathered from the members' own records, and the series may have further members that aren't given here. A pair of members is compared in the methods that have both. The methods disagree on it if two put it in opposite orders, each by more than any stated margin, and it's otherwise too close to tell if one is within that margin. Signs are counted likewise. A percentage is null where the mean size is within the margin. Agreement between methods doesn't show that they're right.", "quantities": [{"quantity": "the thermal resistivity that 1e20 defects per cm³ add at 300 K, in m K/kW", "methods_and_checks": ["Each value is from VASP's force constants in that method, our T-matrix for one defect, and phono3py's Boltzmann equation, with our own sum over the three lowest branches. HSE06 and PBEsol take part of their force constants from r²SCAN, so the three aren't independent. Scattering by free carriers is left out, and for dopants that give them the measured added resistivity is typically four times r²SCAN's. For other impurities r²SCAN's is typically off by a factor of 1.6, either way. Both missed our pass mark of 1.5. Defects nearly always lower the conductivity, so the tally of signs says little here."], "members": [{"member": "4H-SiC", "note": "It's at 2a (0, 0, 0.1874).", "r²SCAN": 6.57, "HSE06": 6.88, "PBEsol": 7.1}, {"member": "3C-SiC", "note": "It's rough in PBEsol, for a reason that its own record gives.", "r²SCAN": 6.2, "HSE06": 6.31, "PBEsol": 7.58}], "agreement": {"all methods": {"on_each_member's_sign": {"agree": 2, "disagree": 0}, "on_each_pair's_order": {"agree": 0, "disagree": 1}}, "HSE06 against r²SCAN": {"on_each_member's_sign": {"agree": 2, "disagree": 0}, "on_each_pair's_order": {"agree": 1, "disagree": 0}, "mean_difference": 0.21, "mean_absolute_difference_as_percent_of_the_mean_size": 3.3, "mean_absolute_difference_in_changes_between_members_as_percent_of_their_mean_size": 54.1}, "PBEsol against r²SCAN": {"on_each_member's_sign": {"agree": 2, "disagree": 0}, "on_each_pair's_order": {"agree": 0, "disagree": 1}, "mean_difference": 0.955, "mean_absolute_difference_as_percent_of_the_mean_size": 15.0, "mean_absolute_difference_in_changes_between_members_as_percent_of_their_mean_size": 229.7}}}, {"quantity": "the fall in the conductivity, as a mean over directions, at 300 K with 1e20 defects per cm³, in per cent", "methods_and_checks": ["Each value is from VASP's force constants in that method, our T-matrix for one defect, and phono3py's Boltzmann equation, with our own sum over the three lowest branches. HSE06 and PBEsol take part of their force constants from r²SCAN, so the three aren't independent. Scattering by free carriers is left out, and for dopants that give them the measured added resistivity is typically four times r²SCAN's. For other impurities r²SCAN's is typically off by a factor of 1.6, either way. Both missed our pass mark of 1.5. Defects nearly always lower the conductivity, so the tally of signs says little here."], "members": [{"member": "4H-SiC", "note": "It's at 2a (0, 0, 0.1874).", "r²SCAN": 73.0, "HSE06": 75.7, "PBEsol": 74.6}, {"member": "3C-SiC", "note": "It's rough in PBEsol, for a reason that its own record gives.", "r²SCAN": 74.7, "HSE06": 76.5, "PBEsol": 77.8}], "agreement": {"margin": 1.0, "all methods": {"on_each_member's_sign": {"agree": 2, "disagree": 0}, "on_each_pair's_order": {"agree": 0, "disagree": 0, "too_close_to_tell": 1}}, "HSE06 against r²SCAN": {"on_each_member's_sign": {"agree": 2, "disagree": 0}, "on_each_pair's_order": {"agree": 0, "disagree": 0, "too_close_to_tell": 1}, "mean_difference": 2.25, "mean_absolute_difference_as_percent_of_the_mean_size": 3.0, "mean_absolute_difference_in_changes_between_members_as_percent_of_their_mean_size": 52.9}, "PBEsol against r²SCAN": {"on_each_member's_sign": {"agree": 2, "disagree": 0}, "on_each_pair's_order": {"agree": 1, "disagree": 0}, "mean_difference": 2.35, "mean_absolute_difference_as_percent_of_the_mean_size": 3.2, "mean_absolute_difference_in_changes_between_members_as_percent_of_their_mean_size": 88.2}}}, {"quantity": "the guest's mean stiffness against being moved alone, as a change in per cent from that of the atom that it replaces", "methods_and_checks": ["Each value is from VASP's force constants in that method, our T-matrix for one defect, and phono3py's Boltzmann equation, with our own sum over the three lowest branches. HSE06 and PBEsol take part of their force constants from r²SCAN, so the three aren't independent. Scattering by free carriers is left out, and for dopants that give them the measured added resistivity is typically four times r²SCAN's. For other impurities r²SCAN's is typically off by a factor of 1.6, either way. Both missed our pass mark of 1.5."], "members": [{"member": "4H-SiC", "note": "It's at 2a (0, 0, 0.1874).", "r²SCAN": -12.0, "HSE06": -18.0, "PBEsol": -15.0}, {"member": "3C-SiC", "note": "It's rough in PBEsol, for a reason that its own record gives.", "r²SCAN": -15.0, "HSE06": -21.0, "PBEsol": -21.0}], "agreement": {"margin": 2.0, "all methods": {"on_each_member's_sign": {"agree": 2, "disagree": 0}, "on_each_pair's_order": {"agree": 1, "disagree": 0}}, "HSE06 against r²SCAN": {"on_each_member's_sign": {"agree": 2, "disagree": 0}, "on_each_pair's_order": {"agree": 1, "disagree": 0}, "mean_difference": -6.0, "mean_absolute_difference_as_percent_of_the_mean_size": 44.4, "mean_absolute_difference_in_changes_between_members_as_percent_of_their_mean_size": 0.0}, "PBEsol against r²SCAN": {"on_each_member's_sign": {"agree": 2, "disagree": 0}, "on_each_pair's_order": {"agree": 1, "disagree": 0}, "mean_difference": -4.5, "mean_absolute_difference_as_percent_of_the_mean_size": 33.3, "mean_absolute_difference_in_changes_between_members_as_percent_of_their_mean_size": 100.0}}}]}